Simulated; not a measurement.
{"formula": "Y2Pt3AgGe4", "space_group": "P-4m2", "property": "plasma frequency and Fermi velocity", "method": {"name": "r²SCAN", "program": "The DFT code and BoltzTraP2 26.3.1", "known_error": "In our tests on 28 metals, its plasma frequencies missed the measured ones by 13% in the median and were mostly too high, most of all in the magnets Fe and FeSn, at 1.7 and 2.6 times the measured."}, "notes": ["BoltzTraP2 interpolated the bands from 276 irreducible k-points. The sums over the Fermi surface are at 300 K, without spin–orbit coupling. The plasma frequency is Drude's, unscreened. All electrons are taken to have one mean free path λ, which isn't calculated. Correlations that make electrons heavier are left out."], "values": {"plasma_frequency_eV": 5.12, "rms_fermi_velocity_1e5_m_per_s": 6.76, "resistivity_times_mean_free_path_1e-16_ohm_m2": 13.3, "lowest_plasma_frequency_eV": 4.23, "highest_plasma_frequency_eV": 5.5, "resistivity_times_mean_free_path_along_best_axis_1e-16_ohm_m2": 11.5, "resistivity_times_mean_free_path_along_worst_axis_1e-16_ohm_m2": 19.3}, "structure": {"cell": {"a": 4.274, "c": 10.251}, "sites": [["Y", "2g", 0, 0.5, 0.2512], ["Pt", "1a", 0, 0, 0], ["Pt", "2g", 0, 0.5, 0.6244], ["Ag", "1b", 0.5, 0.5, 0], ["Ge", "1c", 0.5, 0.5, 0.5], ["Ge", "1d", 0, 0, 0.5], ["Ge", "2g", 0, 0.5, 0.8605]], "relaxed_in": "r²SCAN", "starting_structure": "a calculated one from the Alexandria database"}, "ground_state": {"method": "r²SCAN", "program": "dft", "energy_above_hull_meV_per_atom": 44, "magnetic_order": "none"}, "notes_on_the_results": {"notes": ["The plasma frequency is 5.50 eV in the ab plane and 4.23 along c, with a root mean square of 5.12. On their own k-mesh, these sums have 0.41 states per eV and atom at the Fermi level.", "The resistivity times λ is 11.5 × 10⁻¹⁶ Ω m² in the ab plane and 19.3 along c, with a harmonic mean of 13.3."]}, "run_times": {"this_property": ["r²SCAN single point with band energies (10 atoms, 256 k-points, bands at 50 k-points): 22 s on 4 vCPUs (AMD EPYC).", "r²SCAN single point with band energies, 4 runs (10 atoms, 256 k-points): from 12 s (bands at 126 k-points) to 31 s (bands at 320 k-points) on 16 vCPUs (AMD EPYC), summing to 89 s.", "BoltzTraP2, band interpolation and Boltzmann transport, 3 runs (10 atoms, 6 bands): from 6 s (50 irreducible k-points) to 7 s (276 irreducible k-points) on 4 vCPUs (Intel Xeon), summing to 19 s.", "Together these used 26 vCPU-minutes."]}}